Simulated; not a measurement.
{"formula": "NaP15", "space_group": "P-1", "property": "point defect", "of": {"defect": "N on P's site", "site": ["P", "2i", 0.1073, 0.9133, 0.3515]}, "method": {"name": "HSE06 supercell at one k-point, with the atoms held where r²SCAN+rVV10 left them after a search in PBEsol, and corrected for its size", "program": "VASP 6.6.1, with our DFT code for the band gap and the permittivities, and pydefect 0.10.1 for the correction"}, "notes": ["VASP then ran HSE06 on one of the defect's structures and on the perfect cell, with the atoms held. Those are the states that were stable in r²SCAN or might become so, and the hybrid hasn't tested any other charge. The valence-band top is the perfect cell's highest level, moved by r²SCAN's step from its k-point to the true top, and the gap of 2.0 eV is HSE06's by our DFT code.", "An electron that might trap itself beside it wasn't sought. Only the nearest neighbours are listed, so longer bonds may be left out.", "The remaining notes are on the crystal's structure and ground state.", "The gap in r²SCAN+rVV10 is typically 20 to 30% too narrow, by our tests."], "values": {"host_band_gap_eV": 2.04, "stable_charges": [0], "transition_levels": []}, "structure": {"cell": {"a": 6.965, "b": 9.101, "c": 11.546, "alpha": 92.58, "beta": 100.03, "gamma": 106.96}, "sites": [["Na", "2i", 0.2109, 0.2113, 0.4985], ["P", "2i", 0.0122, 0.3392, 0.9037], ["P", "2i", 0.0221, 0.4446, 0.3361], ["P", "2i", 0.0193, 0.9013, 0.1614], ["P", "2i", 0.1073, 0.9133, 0.3515], ["P", "2i", 0.1054, 0.758, 0.7959], ["P", "2i", 0.2147, 0.5945, 0.2312], ["P", "2i", 0.2582, 0.4796, 0.6703], ["P", "2i", 0.2859, 0.8635, 0.6662], ["P", "2i", 0.3074, 0.9883, 0.0942], ["P", "2i", 0.3119, 0.4533, 0.8631], ["P", "2i", 0.3382, 0.6885, 0.9326], ["P", "2i", 0.3487, 0.8082, 0.3556], ["P", "2i", 0.3765, 0.2377, 0.1354], ["P", "2i", 0.4656, 0.0804, 0.7726], ["P", "2i", 0.4937, 0.7152, 0.6716]], "relaxed_in": "r²SCAN+rVV10", "starting_structure": "a calculated one from the Materials Project"}, "ground_state": {"method": "r²SCAN+rVV10", "program": "our DFT code", "energy_above_hull_meV_per_atom": 0, "magnetic_order": "none"}, "notes_on_the_results": {"notes": ["Charges from +2 to −2 were calculated, in a supercell of 64 atoms whose images lie 9.7 Å apart. There, at one mean-value k-point, away from Γ, VASP relaxed 21 defect structures with PBEsol, and then, with r²SCAN+rVV10, the best at each charge that the defect held. A relaxation stops, often at its first step in the second functional, once it is predicted to gain under 4 meV more in the first or 8 meV in the second, and that gain is counted. One that runs out of steps may have up to 50 meV left. The size correction (after Kumagai and Oba) uses a static permittivity of 7.7 to 11.4 by axis. Of three sites it is on the one that is lowest at a charge of 0, by 0.51 and 0.61 eV in PBEsol. Its other charges were started only there, and on another site its levels may differ. Of the 15 sites that P has, only three were calculated.", "The defect is neutral at every Fermi level, with no level found in the gap. No positive state was found to be stable in the gap. No negative state was found to be stable in the gap.", "Counting from the valence-band top, the study from r²SCAN+rVV10's energies, in the same gap, has no level in the gap.", "At a charge of 0, it has 2 P at 1.67 Å, where P had 2 P at 2.16 Å, and lies 0.3 Å off the site."], "on_the_method": {"known_error": "This sort of defect wasn't checked systematically, but donors' levels deeper than 0.1 eV were 0.3 eV from measured ones on average, and anion vacancies' 0.5 eV."}}, "run_times": {"this_property": ["Our DFT code, r²SCAN single point, 2 runs (32 atoms): 8 s (18 k-points) and 24 s (72 k-points) on 16 vCPUs (AMD EPYC).", "Our DFT code, r²SCAN single point with band energies, 3 runs (32 atoms, 18 k-points): from 15 s (bands at 30 k-points) to 31 s (bands at 96 k-points) on 16 vCPUs (AMD EPYC), summing to 71 s.", "Our DFT code, HSE06 single point with band energies (32 atoms, 18 k-points, bands at 5 k-points): 4.5 min on 32 vCPUs (Intel Xeon).", "Our DFT code, r²SCAN single point with band energies (32 atoms, 30 k-points, bands at 4 k-points): 16 s on 16 vCPUs (Intel Xeon).", "Our DFT code, r²SCAN DFPT Γ-point phonons, permittivity and Born charges with their ground state (32 atoms, 24 k-points, further k-points of its own for the field's response): 4.3 min on 16 vCPUs (Intel Xeon).", "pydefect, finite-size charge corrections, 18 runs: 2 to 3 s each on 4 vCPUs (AMD EPYC), summing to 42 s.", "Its runs, timed or not, include those on the perfect crystal, and the semilocal search for the defect's structures."]}}